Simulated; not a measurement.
{"formula": "BiMgGaS4", "space_group": "Imma", "property": "band gap", "method": {"name": "HSE06, without phonons or spin–orbit coupling, but for the values that name the coupling", "program": "dft", "known_error": "In our tests on 27 semiconductors to which it gave under 1 eV, HSE06 missed the measured gap by 0.2 eV on average."}, "notes": ["The change that spin–orbit coupling makes to the gap is from HSE06 made self-consistent with it.", "In our tests on 16 gaps under 4 eV, HSE06 with the coupling was 0.2 eV narrower than measured on average, and it can be 1 eV narrower in an ionic crystal.", "Coordinates of k are in the reciprocal axes of the conventional cell."], "structure": {"cell": {"a": 7.537, "b": 7.679, "c": 10.809}, "sites": [["Bi", "4c", 0.25, 0.25, 0.25], ["Mg", "4a", 0, 0, 0], ["Ga", "4e", 0, 0.25, 0.62], ["S", "8h", 0, 0.0153, 0.7571], ["S", "8i", 0.2393, 0.25, 0.993]], "relaxed_in": "r²SCAN", "starting_structure": "a calculated one from the Alexandria database"}, "values": {"band_gap_eV": 0.58, "gap_type": "indirect", "valence_top_at": "zone-boundary point k = (0, 0, 1)", "conduction_bottom_at": "Γ", "least_direct_gap_eV": 1.66, "least_direct_gap_at": "Γ", "band_gap_with_spin_orbit_eV": 0.48, "least_direct_gap_with_spin_orbit_eV": 1.59}, "ground_state": {"method": "r²SCAN", "program": "dft", "energy_above_hull_meV_per_atom": 87, "band_gap_eV": 0.25, "band_gap_with_spin_orbit_eV": 0.18, "magnetic_order": "none"}, "run_times": {"this_property": ["HSE06 single point with band energies (14 atoms, 48 k-points, bands at 3 k-points): 26 s on 16 vCPUs (AMD EPYC).", "HSE06 single point (14 atoms, 16 k-points): 9 s on 16 vCPUs (AMD EPYC).", "HSE06+SOC single point (14 atoms, 16 k-points): 52 s on 16 vCPUs (AMD EPYC).", "Together these used 23 vCPU-minutes."]}}